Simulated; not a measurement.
{"formula": "NaTl3W2O8", "space_group": "P-3m1", "property": "relaxed structure and formation energy", "method": {"name": "r²SCAN", "program": "our DFT code", "known_error": "On oxides and halides in our tests, it missed measured formation enthalpies by 0.07 eV per atom and volumes by 1% on average. Its competing phases and elements may have used any of our builds. Put on one zero, their energies agreed within 0.13 meV per atom in nine of ten, but about one magnetic run in fifty ended in another state."}, "notes": ["A learned potential took the relaxation's first steps, and DFT finished it. No distortion of lower symmetry was looked for, except any that an order of spins or orbitals brings, so the crystal may be unstable against one.", "The values with spin–orbit coupling rest on a further run, with no atom moved. All the others leave it out. In our tests on six compounds, our DFT code and VASP differed by 0.01 eV per atom on average in the coupling's effect on the formation energy.", "The hull is built from a list of measured and predicted phases of these elements, in the same method. Most of those were relaxed by a learned potential and then loosely by DFT, which in a few left the potential's cell as it was.", "In our tests the cohesive energies of 22 transition metals missed by 0.4 eV per atom on average, and a compound carries its elements' errors in proportion.", "Without spin–orbit coupling, which lowers free atoms of Tl, Pb, Bi and Po, the cohesive energy is too high.", "A label such as Tl1 counts that element's sites, in the structure's order.", "The formation energy is relative to bcc Na, hcp Tl, bcc W and O₂ molecules.", "Our list of phases has no other structure of this formula, so none was compared.", "In a wide-gap oxide of Ti, V, Nb, Ta, Mo or W, the gap in r²SCAN is typically 0 to 15% below the measured edge of absorption, by our tests.", "With spin–orbit coupling a gap in r²SCAN is usually too narrow, so it needn't be nearer the real one than the gap without."], "values": {"formation_energy_eV_per_atom": -1.905, "energy_above_hull_meV_per_atom": 1, "cohesive_energy_eV_per_atom": 5.19, "band_gap_eV": 3.86, "gap_is_direct": false, "least_direct_gap_eV": 4.19, "density_g_per_cm3": 7.48, "volume_Å3_per_atom": 17.94, "magnetic_order": "none", "formation_energy_with_spin_orbit_eV_per_atom": -1.858, "band_gap_with_spin_orbit_eV": 3.64, "least_direct_gap_with_spin_orbit_eV": 3.97, "dimensions_of_bonding": 3, "is_polar": false, "nearest_neighbours_Å": {"W–O": 1.78, "Na–O": 2.46, "Tl–O": 2.48}, "neighbours": {"Na": "6 O at 2.46 Å [NaO₆ octahedron, angles 81 to 99°]", "Tl1": "6 O at 2.93 Å", "Tl2": "1 O at 2.48 Å [6 more O at 3.07 Å]", "W": "4 O at 1.78 Å [WO₄ tetrahedron]", "O1": "1 W at 1.78 Å and 1 Tl at 2.48 Å (W–O–Tl 180°)", "O2": "1 W at 1.78 Å, 1 Na at 2.46 Å and 1 Tl at 2.93 Å"}, "shortest_distances_of_other_pairs_Å": {"Tl–W": 3.52, "Na–Tl": 3.75}, "lowest_mixture_of_other_formulas": [{"formula": "Tl2WO4", "space_group": "C2", "share_of_atoms": 0.75, "formation_energy_eV_per_atom": -1.761, "structure_is_by_analogy": true}, {"formula": "Na2WO4", "space_group": "Fd-3m", "share_of_atoms": 0.25, "formation_energy_eV_per_atom": -2.339, "structure_is_from": "the Materials Project"}], "energy_above_that_mixture_meV_per_atom": 1}, "structure": {"cell": {"a": 6.105, "c": 7.78}, "sites": [["Na", "1a", 0, 0, 0], ["Tl", "1b", 0, 0, 0.5], ["Tl", "2d", "1/3", "2/3", 0.1656], ["W", "2d", "1/3", "2/3", 0.7135], ["O", "2d", "1/3", "2/3", 0.4849], ["O", "6i", 0.1749, 0.8251, 0.7922]], "relaxed_in": "r²SCAN", "before_relaxation": {"source": "a calculated one from the Alexandria database", "space_group": "P-3m1", "cell": {"a": 6.272, "c": 7.897}, "sites": [["Na", "1a", 0, 0, 0], ["Tl", "1b", 0, 0, 0.5], ["Tl", "2d", "1/3", "2/3", 0.168], ["W", "2d", "1/3", "2/3", 0.7144], ["O", "2d", "1/3", "2/3", 0.4845], ["O", "6i", 0.1755, 0.8245, 0.7931]]}}, "notes_on_the_results": {"notes": ["Through its 6 O, Na shares faces with 2 Tl, and corners with 6 W. Through its 6 O, Tl1 shares faces with 2 Na, and corners with 6 W. Through its 1 O, Tl2 shares a corner with 1 W. Through its 4 O, W shares corners with 3 Na and 4 Tl.", "No moments survive from a start with parallel spins.", "The band gap is indirect, from Γ to L. The least direct gap lies at L."]}, "run_times": {"relaxation_and_ground_state": ["The learned potential PET-MAD, first guess at the structure, which DFT may not use (14 atoms): 11 s on 4 vCPUs (Intel Xeon).", "Our DFT code, r²SCAN single point, 2 runs (14 atoms, 36 k-points): 7 s and 9 s (spin-polarised) on 4 vCPUs (Intel Xeon).", "Our DFT code, r²SCAN relaxation (14 atoms, 36 k-points, 7 steps): 7 s on 4 vCPUs (AMD EPYC).", "Our DFT code, r²SCAN relaxation (14 atoms, 144 k-points, 2 steps): 4 s on 16 vCPUs (AMD EPYC).", "Our DFT code, r²SCAN single point with band energies, 2 runs (14 atoms, 36 k-points): 7 s (bands at 9 k-points) and 13 s (bands at 38 k-points) on 4 vCPUs (Intel Xeon).", "Our DFT code, r²SCAN+SOC single point with band energies, 2 runs (14 atoms, 36 k-points): 6 s (with a search for the band edges over many further k-points) and 12 s (bands at 10 k-points) on 16 vCPUs.", "Together these used 9.5 vCPU-minutes."]}}